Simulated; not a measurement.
{"formula": "Li5NbO5", "space_group": "C2/m", "property": "spin–orbit splittings at the band edges", "method": {"name": "r²SCAN with spin–orbit coupling", "program": "dft", "known_error": "In our tests on 11 semiconductors with no atom heavier than tellurium, r²SCAN's split-off energies were typically 5% under the measured ones (in Carrier and Wei, arXiv:cond-mat/0403409), while its gaps are usually too narrow, and its spin splittings have had only one test against measurement (Sakano et al., arXiv:1205.3005)."}, "notes": ["The bands, and so the gap, were made self-consistent with spin–orbit coupling, with no atom moved.", "The crystal has an inversion, which with time reversal keeps every level twofold, so no band's spins are split.", "Coordinates of k are in the reciprocal axes of the conventional cell.", "The remaining notes are on the crystal's structure and ground state.", "In a wide-gap oxide of Ti, V, Nb, Ta, Mo or W, the gap in r²SCAN is typically 0 to 15% below the measured edge of absorption, by our tests."], "caution": "The crystal's structure or ground state is in some doubt; see the notes after the results.", "structure": {"cell": {"a": 9.672, "b": 4.01, "c": 5.787, "beta": 108.76}, "sites": [["Li", "2a", 0, 0, 0], ["Li", "4i", 0.2875, 0, 0.1555], ["Li", "4i", 0.3091, 0, 0.6384], ["Nb", "2c", 0, 0, 0.5], ["O", "2d", 0, 0.5, 0.5], ["O", "4i", 0.1462, 0, 0.3263], ["O", "4i", 0.1576, 0, 0.8179]], "relaxed_in": "r²SCAN", "starting_structure": "a calculated one from the Materials Project"}, "values": {"r²SCAN_gap_without_the_coupling_eV": 3.59, "r²SCAN_gap_with_the_coupling_eV": 3.59, "valence_top_at": "near k = (0.01, 0.56, 0)", "conduction_bottom_at": "Γ", "valence_spin_splitting_meV": 0, "valence_spin_splitting_coefficient_α_eV_Å": 0, "conduction_spin_splitting_meV": 0, "conduction_spin_splitting_coefficient_α_eV_Å": 0}, "ground_state": {"method": "r²SCAN", "program": "dft", "energy_above_hull_meV_per_atom": 10, "magnetic_order": "none"}, "notes_on_the_results": {"notes": ["Without the coupling, neither edge is a threefold level that lies clear of the other bands, so no split-off energy is given.", "The remaining notes are on the crystal's structure and ground state.", "Learned potentials relaxed some other structures of this formula and put them higher, and DFT didn't calculate them, so one may still be lower."]}, "run_times": {"this_property": ["r²SCAN+SOC single point with band energies (11 atoms, 100 k-points, with a search for the band edges): 43 s on 16 vCPUs (AMD EPYC)."]}}